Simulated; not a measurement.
{"material": "amorphous Zr₅₁Pb₄₉ oxide", "nominal_atomic_percent": {"O": 60.16, "Pb": 19.52, "Zr": 20.32}, "how_its_cells_were_made": "The learned potential PET-MAD-S 1.6 cooled 6 melts of about 98 atoms (starting temperature 3900 to 4400 K) at 87 to 96 K/ps, with its pressure corrected to DFT's, to 45% of their starting temperature, and then to 300 K in a few ps. VASP, in r²SCAN+rVV10 without spin, then relaxed each glass's atoms and volume at 0 K. Springs kept the hot anions from pairing. So fast a quench leaves more disorder than a real glass has, and the composition may really crystallise or unmix.", "cell": "Number 5 of 6. One cell's values scatter about the glass's.", "atoms_in_the_cell": {"O": 59, "Pb": 19, "Zr": 20}, "structure": {"method": "A learned potential's quench, last relaxed in r²SCAN+rVV10 by our DFT code.", "cubic_cell_side_angstrom": 11.932, "positions_angstrom": {"O": [[4.98, 5.14, 7.54], [10.18, 4.98, 2.57], [3.46, 10.85, 6.08], [9.89, 7.06, 5.07], [8.69, 11.78, 10.03], [11.51, 9.05, 0.91], [0.92, 11.32, 5.08], [2.25, 10.39, 9.3], [5.07, 10.78, 8.35], [6.47, 11.27, 6.02], [9.19, 10.91, 1.0], [9.66, 0.38, 7.42], [10.24, 11.61, 4.86], [2.7, 2.6, 5.19], [10.99, 2.05, 5.9], [11.44, 0.88, 11.44], [1.68, 0.88, 6.9], [9.6, 2.91, 8.79], [11.11, 6.08, 11.41], [4.84, 6.63, 0.53], [11.2, 10.3, 10.58], [4.14, 9.95, 11.28], [2.32, 5.72, 2.47], [10.61, 9.91, 6.98], [3.79, 5.29, 4.82], [8.12, 1.24, 5.37], [2.58, 0.3, 2.98], [8.21, 9.44, 4.97], [6.77, 9.62, 10.22], [2.64, 1.0, 10.08], [5.74, 0.51, 10.34], [7.21, 1.3, 7.85], [6.75, 6.25, 4.91], [11.67, 11.88, 2.42], [7.59, 5.74, 1.39], [8.81, 4.51, 11.1], [9.25, 7.56, 0.46], [0.63, 7.99, 9.93], [11.79, 11.84, 8.59], [6.34, 8.97, 1.0], [2.16, 8.74, 3.3], [8.79, 7.11, 7.53], [5.77, 3.1, 4.52], [9.58, 4.19, 5.84], [6.52, 8.25, 7.2], [8.15, 10.19, 7.95], [7.04, 3.49, 6.69], [3.69, 7.65, 10.07], [2.09, 7.73, 0.56], [6.7, 6.95, 10.22], [9.6, 8.59, 9.55], [1.56, 10.74, 11.92], [0.58, 5.25, 4.81], [3.27, 3.21, 2.42], [5.28, 9.06, 4.61], [0.6, 2.85, 3.25], [3.6, 8.27, 7.07], [4.63, 2.05, 7.28], [4.83, 0.66, 4.45]], "Pb": [[10.0, 5.05, 9.32], [0.68, 7.36, 2.38], [3.22, 6.4, 8.16], [7.11, 11.05, 0.31], [4.05, 7.19, 3.36], [1.59, 1.77, 1.59], [11.51, 10.1, 3.86], [6.37, 5.06, 11.69], [5.96, 3.27, 8.66], [10.52, 1.72, 3.55], [10.96, 7.69, 7.15], [2.51, 2.8, 7.44], [3.05, 10.29, 1.91], [2.83, 5.63, 0.29], [1.83, 9.73, 7.09], [7.83, 7.84, 2.18], [6.31, 10.72, 3.74], [5.1, 2.11, 2.65], [9.38, 1.85, 10.85]], "Zr": [[2.73, 0.51, 5.01], [6.92, 11.6, 8.93], [2.17, 8.84, 10.81], [7.65, 8.24, 8.93], [9.57, 5.57, 0.74], [11.64, 0.3, 6.52], [10.88, 8.14, 11.15], [5.02, 9.59, 6.54], [6.11, 1.54, 5.91], [2.13, 4.16, 3.92], [11.08, 11.02, 0.69], [7.93, 7.6, 5.73], [10.06, 10.67, 8.91], [4.02, 11.46, 9.94], [5.6, 4.8, 5.63], [5.39, 8.22, 11.25], [10.58, 5.25, 4.52], [0.95, 11.9, 10.26], [8.62, 11.16, 6.03], [9.06, 2.48, 6.82]]}}, "density": {"method": "The volume that VASP's r²SCAN+rVV10 gave after the learned potential's quench.", "known_error": "It was 4% from the measured density (root mean square) in 45 oxide glasses and dense films.", "g_per_cm3": 6.55}, "thermal_conductivity": {"method": "Calculated by the harmonic theory of Allen and Feldman, in r²SCAN+rVV10 without spin, by our plane-wave PAW DFT code. That relaxed the cell's atoms again at its volume, to 0.003 eV/Å, and found its force constants by perturbation theory, at 500 eV and Γ. They were interpolated to 4×4×4 wavevectors, with the long-ranged forces of the Born charges. A mode's diffusivity sums its couplings to the others by the heat flux, and we gave that sum's delta function a Gaussian's standard deviation of 0.93 meV, which is four spacings of the lower half of the modes. The modes have Bose–Einstein statistics, and the structure is frozen at every temperature. Anharmonicity, the long free paths of sound waves, any electrons' heat and a film's interfaces are left out.", "known_error": "It usually reads low, and it failed its check on films. For about 55 bulk oxide glasses at room temperature, it gave a median 0.8 of the measured value, and 0.65 to 1.1 for eight in ten. About a quarter of those were measured as diffusivities, which we multiplied by our own heat capacities. For 19 oxide and nitride films the median was 0.8 too, but that range was 0.5 to 1.6, and it predicted the changes between one laboratory's films no better than assuming none. In–Zn and In–Ga–Zn oxides read 0.45 to 0.75, and no oxide of Hf or Zr could be checked. Other temperatures are nearly unchecked, and the cold values can be much lower still, as Si₃N₄'s was at 100 K.", "at_300_k_w_per_m_k": 0.483, "along_x_y_and_z_at_300_k_w_per_m_k": [0.576, 0.464, 0.41], "by_temperature_w_per_m_k": {"100 K": 0.24, "150 K": 0.332, "200 K": 0.401, "250 K": 0.45, "300 K": 0.483, "400 K": 0.524, "500 K": 0.546, "600 K": 0.559}}, "dielectric_response": {"method": "Perturbation theory in r²SCAN+rVV10 by our DFT code, on a shifted 2×2×2 mesh, with the ions' part from the harmonic modes at Γ. One soft mode can dominate that part in a cell.", "known_error": "These weren't themselves checked against measurements. In 356 oxide cells both constants were a median 2% above those of a method in VASP, whose static constant erred by about 25% against measured oxides. That one was 1.6 to 1.8 times too high for five of nine films with much La or Zr, and only 0.4 to 0.6 of the four highest measured constants, those of Nb₂O₅, SrTa₂O₆, LaLuO₃ and a bismuth borate.", "electronic_dielectric_constant": 4.53, "static_dielectric_constant": 17.6, "mean_born_charges_e": {"O": -2.57, "Pb": 2.77, "Zr": 4.94}}, "run_times": ["r²SCAN+rVV10 relaxation, perturbation theory with a field and Allen–Feldman sums in our DFT code (98 atoms): 753 s on 16 vCPUs (AMD EPYC)."]}